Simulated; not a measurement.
{"formula": "SrCoTeO6", "space_group": "C2", "property": "band gap", "method": {"name": "HSE06, without phonons or spin–orbit coupling, but for the values that name the coupling", "program": "dft", "known_error": "In our tests on 44 magnetic insulators of 3d metals, HSE06 missed the measured gap, mostly an edge of absorption, by 0.7 eV on average, and was usually too wide."}, "notes": ["Whether the gap is direct is judged in the zone of the magnetic cell, which is twice as large as the crystal's primitive cell and folds its bands.", "Excitations within a partly filled d shell can absorb light far below this gap.", "That is with the moments along c, and is only an estimate, since a magnet's band edges may be other states in the two methods.", "The remaining notes are on the crystal's structure and ground state.", "The crystal's structure is within 0.1 Å of space group P312.", "r²SCAN+U can choose the wrong magnetic order, or give one to a crystal that really has none.", "With a U, an order of the d orbitals can distort a crystal far more than it really does."], "caution": "The crystal's structure or ground state is in some doubt; see the notes after the results.", "values": {"band_gap_eV": 3.09, "gap_type": "direct", "least_direct_gap_eV": 3.09, "band_gap_with_spin_orbit_eV": 3.08, "sizes_of_the_largest_moments_within_atomic_spheres_μB": {"Co": 0.94}}, "structure": {"cell": {"a": 5.056, "b": 8.673, "c": 5.443, "beta": 90.57}, "sites": [["Sr", "2a", 0, 0, 0], ["Co", "2b", 0, 0.6701, 0.5], ["Te", "2b", 0, 0.3322, 0.5], ["O", "4c", 0.1192, 0.5028, 0.6969], ["O", "4c", 0.1841, 0.8059, 0.697], ["O", "4c", 0.1941, 0.1877, 0.6987]], "relaxed_in": "r²SCAN+U (U = 2.3 eV on Co)", "starting_structure": "a calculated one from the Alexandria database"}, "ground_state": {"method": "r²SCAN+U", "program": "dft", "energy_above_hull_meV_per_atom": 2, "band_gap_eV": 1.86, "band_gap_with_spin_orbit_eV": 1.85, "magnetic_order": "antiferromagnetic", "kind_of_order_is_decided_in_this_method": false}, "notes_on_the_results": {"notes": ["The gap with spin–orbit coupling is HSE06's, less the 0.01 eV that the coupling takes from the gap in r²SCAN+U on this structure.", "The remaining notes are on the crystal's structure and ground state.", "The crystal's relaxation began in space group P312 with 9 atoms in the primitive cell, and didn't keep that symmetry.", "The magnetic order is undecided, since the lowest states are too close to rank with confidence.", "The gap depends on the order: in r²SCAN+U and on the same k-points, another state, with a net moment of 1.0 μB per formula unit, has a gap that is 0.08 eV narrower."]}, "run_times": {"this_property": ["HSE06 single point with band energies (18 atoms, 36 k-points, bands at 4 k-points, spin-polarised): 80 s on 16 vCPUs (AMD EPYC)."]}}